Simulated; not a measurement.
{"formula": "Ta6NbW", "space_group": "Cmmm", "property": "optical response and colour of a metal", "method": {"name": "r²SCAN", "program": "dft", "known_error": "In our tests on 21 metals, its reflectance near 633 nm missed the measured one by 4 percentage points in the median, but by 19 to 28 in copper, TiN and AuAl₂, and in an earlier test by 38 in VN."}, "notes": ["The spectrum is that of independent particles, without local fields or spin–orbit coupling. The free electrons' damping isn't calculated, but taken as 0.1 eV. The transitions between bands are smeared by 0.1 eV, and their lifetimes, which would smooth peaks and dips, are left out.", "A reflectance is a flat surface's at normal incidence, and the colour is that of its mirror reflection in daylight. They and ε are means over polarisations. The film is free-standing and has that mean ε, and the sunlight is AM1.5G. The sphere is far smaller than the wavelength, and a value for a range is a mean over photon energy. The dip is the lowest clear local minimum from 390 to 750 nm, and its place is only rough.", "The lowest plasmon is taken as the first energy at which ε₁ rises through zero with an ε₂ under 2, or under 5 if that zero is sharp. The strongest peak of energy loss can lie far higher. Over 8 eV ε₁ often grazes zero, so the plasmon can be many eV wide, and another zero could have counted. Its energy hasn't been tested against measurement."], "values": {"unscreened_plasma_energy_of_free_electrons_eV": 7.44, "least_unscreened_plasma_energy_over_polarisations_eV": 6.94, "polarisation_of_plasmon_and_onset": "along a", "lowest_plasmon_eV": 22.42, "interband_onset_eV": null, "reflectance_percent": {"450 nm": 46, "550 nm": 42, "633 nm": 47, "650 nm": 49}, "permittivity_at_633_nm": {"ε1": -1.8, "ε2": 10}, "dip_in_reflectance": {"wavelength_nm": 560, "reflectance_percent": 42}, "interband_ε2": {"0.5 eV": 38, "0.75 eV": 13, "1 eV": 7.9, "1.25 eV": 7.1, "1.5 eV": 7.8, "2 eV": 9.8, "3 eV": 17, "5 eV": 17}, "plasmonic_quality_−ε1/ε2_at_633_nm": 0.17, "colour_CIELAB": {"L*": 72, "a*": 3, "b*": -3, "C*": 5}, "sunlight_absorbed_by_an_opaque_piece_percent": 33, "daylight_through_a_10_nm_film_percent": 35, "width_of_hyperbolic_range_eV": 0.0, "absorption_of_a_small_sphere_in_water_um2_per_um3": {"400 to 700 nm": 16, "700 to 1350 nm": 5.0}, "mean_interband_ε2_from_800_to_2500_nm": 12}, "structure": {"cell": {"a": 6.578, "b": 9.286, "c": 4.642}, "sites": [["Ta", "4e", 0.25, 0.25, 0], ["Ta", "4h", 0.2551, 0, 0.5], ["Ta", "4j", 0, 0.2487, 0.5], ["Nb", "2a", 0, 0, 0], ["W", "2b", 0.5, 0, 0]], "relaxed_in": "r²SCAN", "starting_structure": "a calculated one from the Alexandria database"}, "ground_state": {"method": "r²SCAN", "program": "dft", "energy_above_hull_meV_per_atom": 20, "magnetic_order": "none"}, "notes_on_the_results": {"notes": ["The free electrons' plasma energy is 7.44 eV (8.2 along a, 7.2 along b and 6.9 along c). The plasmon is given for light polarised along a, where the crystal conducts best. That polarisation's ε₁ first rises through zero at 2.06 eV, but with an ε₂ of 11 that is too damped to count as a plasmon. The lowest zero that is sharp, or has little loss, is the plasmon at 22.42 eV.", "Up to 8 eV, the mean ε₂ of the transitions between bands has local peaks of 17 at 3.2 eV and 21 at 5.6 eV. For light polarised along a, the ε₂ of the transitions between bands is already over 1 at 0.3 eV, the lowest energy that is looked at, so no onset is given. A clear window, in which it stays under 1 just above the plasmon, is looked for only where the plasmon lies under 5 eV.", "Between 0.5 and 5 eV, a small sphere of it in water absorbs with its most prominent peak at 1.90 eV, where its cross-section for each volume is 20 μm² per μm³ and ε is −3.0 + 9.9i for the polarisation that absorbs most. By 5 eV that cross-section has risen further, to 27. The sphere's plasmon needs ε₁ near −3.5 and a small ε₂.", "From 5.37 eV to 5.56 eV, ε₁ is negative for one polarisation and positive for another. But to count as hyperbolic it has to be larger in size than ε₂ in both, and no such range is 0.05 eV wide. Within that stretch it comes nearest at 5.47 eV, where ε is 1.3 + 18i along a, −1.1 + 21i along b and −1.5 + 21i along c."]}, "run_times": {"this_property": ["r²SCAN single point with independent-particle optics (8 atoms, 420 k-points, 210-point k-mesh for the optics, 139 bands, k·p interpolation between the k-points): 2.0 min on 4 vCPUs (AMD EPYC)."]}}